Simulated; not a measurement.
{"material": "amorphous Si₅₄H₃₄N₁₂ at 2.168 g/cm³", "nominal_atomic_percent": {"H": 34.0, "N": 12.0, "Si": 54.0}, "how_its_cells_were_made": "Learned potentials (NEPs) cooled 6 melts of about 130 atoms (starting temperature 2600 to 3000 K) at 6 to 23 K/ps, at the stated density. Of several coolings of each, the amorphous one of lowest energy was annealed by the learned potential PET-MAD. The amorphous ones were 5 from NEP89 and 1 from the NEP fitted to PBEsol. VASP, in r²SCAN+rVV10 without spin, then relaxed each glass's atoms at 0 K. Springs hindered gas molecules from forming while it was hot. The density is an input. So fast a quench leaves far more dangling bonds than a real film has, and the composition may really crystallise or unmix.", "cell": "Number 4 of 6. One cell's values scatter about the glass's.", "atoms_in_the_cell": {"H": 44, "N": 16, "Si": 70}, "structure": {"method": "A learned potential's quench, last relaxed in r²SCAN+rVV10 by our DFT code.", "cubic_cell_side_angstrom": 11.961, "positions_angstrom": {"H": [[8.35, 10.64, 11.39], [6.93, 9.57, 5.46], [3.07, 7.87, 3.9], [11.3, 0.44, 7.03], [5.65, 8.72, 1.87], [7.72, 7.69, 11.8], [11.78, 8.36, 10.39], [1.14, 9.19, 8.61], [8.18, 9.33, 1.94], [4.24, 9.23, 11.93], [11.83, 6.69, 8.99], [6.58, 2.56, 6.25], [4.77, 1.48, 7.85], [10.16, 0.11, 9.78], [2.87, 10.64, 3.81], [9.16, 10.69, 8.43], [11.15, 3.18, 8.08], [7.54, 0.88, 7.62], [5.49, 7.18, 11.92], [6.05, 7.74, 8.18], [10.07, 7.81, 0.2], [9.57, 3.4, 6.99], [2.05, 9.52, 5.22], [1.31, 6.2, 7.62], [8.32, 6.64, 2.4], [7.01, 11.41, 9.36], [2.1, 9.66, 1.8], [6.12, 5.53, 3.14], [8.32, 9.02, 10.42], [9.67, 1.44, 8.27], [6.6, 9.88, 7.56], [11.92, 5.08, 4.24], [0.45, 2.1, 6.89], [8.1, 3.25, 8.17], [2.68, 1.61, 6.93], [1.21, 8.01, 6.98], [11.45, 6.0, 6.48], [4.28, 6.17, 2.25], [7.34, 7.26, 4.89], [7.7, 1.64, 3.16], [1.8, 5.59, 5.47], [0.57, 9.74, 3.22], [5.61, 9.51, 9.81], [3.11, 7.39, 0.5]], "N": [[10.82, 5.74, 2.09], [0.32, 7.67, 4.59], [9.32, 8.97, 5.38], [2.56, 7.92, 3.01], [9.71, 6.38, 4.59], [7.87, 9.64, 2.86], [11.76, 10.08, 6.16], [9.34, 10.91, 7.45], [9.55, 6.88, 10.06], [10.17, 8.5, 2.71], [1.79, 5.5, 1.71], [10.55, 8.55, 8.01], [0.38, 7.79, 1.46], [8.39, 7.08, 7.28], [8.14, 9.0, 9.42], [0.07, 5.67, 11.39]], "Si": [[0.9, 8.79, 5.78], [3.95, 10.97, 7.72], [2.65, 3.98, 1.79], [4.09, 2.54, 10.71], [9.35, 9.63, 3.75], [0.45, 0.8, 4.12], [8.24, 6.45, 11.13], [11.72, 9.18, 9.16], [4.45, 4.26, 0.21], [2.08, 0.36, 7.49], [10.26, 11.8, 3.64], [6.14, 9.87, 2.69], [5.37, 5.69, 6.02], [9.14, 7.82, 8.67], [7.01, 1.13, 6.22], [9.89, 4.23, 2.28], [9.72, 6.85, 2.84], [8.75, 4.66, 4.33], [6.27, 1.94, 2.74], [2.25, 4.16, 5.57], [10.2, 9.63, 6.7], [8.99, 1.23, 5.0], [11.38, 11.28, 10.1], [3.76, 4.51, 7.36], [10.93, 2.43, 1.16], [1.63, 10.36, 0.6], [4.89, 6.22, 10.95], [6.54, 3.32, 0.78], [7.7, 1.98, 11.1], [3.72, 3.71, 3.89], [5.54, 9.69, 4.92], [3.04, 9.34, 11.03], [8.62, 7.41, 5.6], [6.78, 9.98, 9.01], [2.99, 6.77, 1.84], [0.34, 2.73, 5.53], [10.87, 8.65, 1.12], [2.62, 0.09, 3.4], [6.76, 6.5, 7.72], [8.48, 4.59, 0.5], [2.23, 5.74, 8.68], [11.47, 6.23, 5.02], [4.01, 8.63, 7.65], [9.77, 3.06, 11.19], [11.34, 10.78, 0.39], [6.71, 5.42, 9.76], [8.01, 11.88, 0.19], [1.81, 2.5, 10.76], [4.31, 1.45, 4.19], [7.04, 3.19, 9.21], [9.96, 0.36, 1.44], [5.11, 11.84, 5.83], [0.4, 11.68, 6.12], [1.08, 4.59, 10.34], [11.04, 3.79, 9.41], [1.37, 0.53, 9.68], [6.06, 4.39, 4.13], [6.07, 11.87, 1.42], [1.29, 2.27, 1.01], [4.32, 7.78, 5.64], [4.87, 2.79, 8.54], [3.47, 11.35, 10.0], [0.91, 8.3, 3.05], [4.5, 0.51, 11.77], [2.59, 0.39, 1.13], [0.27, 6.09, 1.11], [9.63, 0.57, 7.08], [3.38, 7.51, 9.63], [10.0, 3.24, 5.57], [11.0, 5.98, 9.97]]}}, "density": {"method": "It's an input.", "g_per_cm3": 2.17}, "pressure": {"method": "The static pressure at that density, in r²SCAN+rVV10 by our DFT code.", "known_error": "It was within 1.5 GPa of VASP's in 19 films. It depends on the quench, and isn't a prediction of a deposited film's stress.", "gpa": 3.9}, "thermal_conductivity": {"method": "Calculated by the harmonic theory of Allen and Feldman, in r²SCAN+rVV10 without spin, by our plane-wave PAW DFT code. That relaxed the cell's atoms again at its volume, to 0.003 eV/Å, and found its force constants by perturbation theory, at 500 eV and the k-point (¼, ¼, ¼). They were interpolated to 4×4×4 wavevectors. The long-ranged forces of the Born charges are left out in this cell, where the filled and empty levels at that k-point, which may be a defect's, lie within 0.5 eV, and the levels there are smeared by 0.05 eV. A mode's diffusivity sums its couplings to the others by the heat flux, and we gave that sum's delta function a Gaussian's standard deviation of 1.3 meV, which is four spacings of the lower half of the modes. The modes have Bose–Einstein statistics, and the structure is frozen at every temperature. Anharmonicity, the long free paths of sound waves, any electrons' heat and a film's interfaces are left out.", "known_error": "It failed its check, and can read far too low. For 17 films of silicon nitride, silicon and carbon at room temperature, it gave a median 0.7 of the measured value, and 0.4 to 1.0 for eight in ten. It told them apart no better than one constant does. Hydrogenated silicon came out at a third of the measured value, and a bulk diamond-like carbon at under a tenth. Three carbon films read 0.8 to 1.5 at room temperature, and 0.4 to 0.9 at 100 K.", "at_300_k_w_per_m_k": 0.572, "along_x_y_and_z_at_300_k_w_per_m_k": [0.547, 0.578, 0.59], "by_temperature_w_per_m_k": {"100 K": 0.334, "150 K": 0.436, "200 K": 0.501, "250 K": 0.543, "300 K": 0.572, "400 K": 0.606, "500 K": 0.625, "600 K": 0.637}}, "run_times": ["r²SCAN+rVV10 relaxation, perturbation theory and Allen–Feldman sums in our DFT code (130 atoms): 1,733 s on 16 vCPUs (AMD EPYC)."]}